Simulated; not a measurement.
{"formula": "HgZnP2O7", "space_group": "C2", "property": "refractive index and optical absorption", "method": {"name": "r²SCAN by independent particles, moved to HSE06's gap, without excitons, local fields, phonons or spin–orbit coupling", "program": "dft", "known_error": "In our tests on 54 crystals with direct gaps over 1.2 eV, it missed the refractive index measured below the gap by 3% on average, while Abbe numbers were about a quarter too high, and absorption near the edge was often only half the measured."}, "notes": ["If p, d or f levels of Hg form a band edge, spin–orbit coupling mixes them, which can brighten a weak or forbidden transition, though not one that parity forbids, and can shrink the spread between polarisations.", "The onsets share the error of HSE06's gap. In our tests on 31 oxides and halides of Zn, Cd, Ga, In, Ge, Sn or Sb, HSE06's gap was nearly always narrower than the measured one, by 0.55 eV on average.", "The remaining notes are on the crystal's structure and ground state.", "The gap in r²SCAN is typically 20 to 30% too narrow, by our tests."], "values": {"refractive_index_at_long_wavelengths": 1.77, "electronic_permittivity": 3.15, "refractive_index_at_589_nm": 1.8, "refractive_index_at_589_nm_by_polarisation": {"at 29° from c": 1.75, "along b": 1.81, "at 41° from a": 1.82}, "birefringence_at_long_wavelengths": 0.067, "birefringence_at_589_nm": 0.073, "abbe_number": 49, "onset_of_direct_absorption_at_1_per_μm_eV": 4.94, "onset_above_band_gap_eV": 1.04, "onset_of_direct_absorption_at_10_per_μm_eV": 5.49, "direct_absorption_at_589_nm_per_μm": 0, "efficiency_of_an_ideal_solar_cell_0.5_μm_thick_by_direct_absorption_percent": 0.0}, "structure": {"cell": {"a": 6.735, "b": 8.57, "c": 4.549, "beta": 101.66}, "sites": [["Hg", "2a", 0, 0, 0], ["Zn", "2a", 0, 0.3911, 0], ["P", "4c", 0.2092, 0.7115, 0.4143], ["O", "2b", 0, 0.7682, 0.5], ["O", "4c", 0.1366, 0.2073, 0.2908], ["O", "4c", 0.1805, 0.5567, 0.2529], ["O", "4c", 0.2439, 0.3465, 0.7832]], "relaxed_in": "r²SCAN", "starting_structure": "a calculated one from the Open Quantum Materials Database"}, "ground_state": {"method": "r²SCAN", "program": "dft", "energy_above_hull_meV_per_atom": 10, "magnetic_order": "none"}, "notes_on_the_results": {"notes": ["Every transition is moved up by 1.28 eV, which makes the least direct gap 4.62 eV, as in HSE06. The band gap in HSE06 is 3.89 eV, and without phonons nothing is absorbed between the two.", "The transition across r²SCAN's least direct gap, at Γ, is weak: its Kane energy 2|p|²/m is 0.03 eV, as a mean over polarisations. The first transition at that point whose mean Kane energy is 1 eV or more lies 1.28 eV higher.", "Direct absorption that is under 1 per μm, but can still matter in a thick piece, begins at the least direct gap of 4.62 eV.", "Some polarisation reaches 1 per μm at 4.88 eV, and at 5.02 eV all of them do, a spread of 0.14 eV. The first polarisation lies at 27° from c and the last at 7° from a, 82° apart.", "Up to 12 eV, the mean ε₂, smoothed by 0.1 eV, has peaks of 0.83 at 5.6 eV, 1.7 at 6.4 eV and 1.4 at 9.0 eV."]}, "run_times": {"this_property": ["HSE06 single point with band energies (11 atoms, 80 k-points, bands at 2 k-points): 25 s on 16 vCPUs (Intel Xeon).", "r²SCAN single point with independent-particle optics (11 atoms, 144 k-points, 72-point k-mesh for the optics, 72 bands, k·p interpolation between the k-points): 43 s on 4 vCPUs (Intel Xeon).", "r²SCAN single point with independent-particle optics (11 atoms, 144 k-points, 1 k-point for the optics, 17 empty bands): 26 s on 4 vCPUs (Intel Xeon).", "Together these used 11 vCPU-minutes."]}}